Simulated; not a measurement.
{"case": "Sn in place of Si at the interface of TiSi(101) on Si(001)", "method": "The results below are calculated by density functional theory, and not measured. Each follows the name of its functional. The learned potential PET-MAD relaxed 197 starting structures. From its lowest, r²SCAN in our DFT code (PAW, 500 eV, Gaussian smearing of 0.1 eV) relaxed 13 to 0.02 eV/Å on a shifted 3×3 k-mesh, and gave the listed sites' values on 6×6. The slab has a dipole correction. Its two ends are held, at the distance that PET-MAD's relaxation or else the clean cell gave, unless r²SCAN's stress across it was over 0.3 GPa and so reset that. HSE06, also in our DFT code, ran on the whole cell at r²SCAN's structures. Its value is its difference from r²SCAN on 4×4, added to r²SCAN's. Taking that on 3×3 instead moves the energies and shifts that are given by up to 0.01 eV. For 5 of HSE06's sites our DFT code warned that a state with a gap or unpaired electrons might lie lower, which wasn't pursued. Band edges are the bulk crystal's in the same functional, placed in the cell by the potential at its atoms. For the lower density, only each region's lowest site, and any undistorted rival of a distorted one, were relaxed again by r²SCAN in a wider cell, with spin where they had it and values on 3×3. The meshes leave a change of under about 0.03 eV between the densities unresolved. A site has spin only where a moment is given. Nothing has spin–orbit coupling.", "check_against_measurements": "This method failed its check against measurements: r²SCAN missed 14 segregation and partition energies at silicides and germanides by 0.46 eV (root mean square), against 0.28 eV for guessing zero, though nearly all of those rest on one study each and about half weren't at equilibrium. Its shifts at the lowest site missed 22 measured changes in the effective barrier, mostly at unknown densities of dopant, by 0.26 eV, against 0.29 eV for guessing no change, and had the right sign for only 11 of the 15 that were 0.1 eV or more. No measurement tested the segregation energy from the semiconductor's interior, which site is lowest, the barriers themselves, or any value in HSE06 or at the lower density.", "numerical_checks": "In 24 cases at contacts, r²SCAN single points in VASP came within 0.08 eV of our DFT code's for one segregation energy each and any shift, and a finer k-mesh moved those by up to 0.04 eV. A longer search found no lower site for that energy but for a form of Se in Si that only a dense sheet can take. A slab thinner by a fifth moved four dopants' energies at one contact by up to 0.07 eV from the semiconductor's interior and 0.13 eV from the metal's.", "limits": "This is one ordered interface at 0 K, with one dopant atom in each cell. It has no steps, dislocations, vacancies, clusters or second phases, which can dominate a real sample, and nothing tests whether so much of the dopant would dissolve.", "interface": "Calculated figures here are r²SCAN's, unless another method is named. TiSi (FeB type, space group Pnma, with a = 6.51, b = 3.63 and c = 4.99 Å before straining) is laid with its (101) face on Si(001), and its [0 1 0] direction along the semiconductor's [1 −1 0]. The semiconductor has r²SCAN's own lattice, and the contact is strained to fit it, by +6.0% along that direction and −6.1% across it. This orientation was picked because it fits a small cell, and needn't be the one in which a real film grows. The Si ends in a plane of 4 Si, with 2 bonds between those atoms. The next plane has 4 Si and 2 Ti, and the one over it 4 Si and 2 Ti. The bonds from the semiconductor to the contact, up to 1.2 times the sum of the covalent radii, are 8 Si–Ti of 2.70 to 2.83 Å and 2 Si–Si of 2.55 Å. The slab has 30 Å of the semiconductor under 13 Å of the contact. The contact's far face is held on the strained crystal's sites, and is bare. Hydrogen closes every bond of the semiconductor's far face. The learned potential PET-MAD searched over where each crystal ends and how the two lie, with single atoms of Ti and Si added or removed, and r²SCAN relaxed 10 of its lowest structures. The lowest of those was taken. Short anneals with that potential then found no lower arrangement of the same atoms. The search may have missed a lower structure, and kept only abrupt ones, so any mixing or further reaction of the two crystals is left out. The structure wasn't compared with a measured one.", "definitions": "The segregation energy is that of the cell with Sn on the lowest site found at the interface, less that with it on the lowest found in one side's interior, both in place of Si. It is negative where the dopant prefers the interface, which reaches from about 3.6 Å under the boundary to 4.0 Å over it. The boundary is the height at which Si, below, meets TiSi. The energies in sites count from that lowest site at the interface. Every cell is neutral and has one dopant, so in an interior too the dopants form a sheet. Its carriers can pass to the other side, 1 to 2 nm away, so that reference isn't a bulk crystal's at a set Fermi level. The shift is the doped cell's barrier for electrons less the clean cell's, from the electrostatic potential at the deep atoms of each side, so that it includes any band bending in the first 1 to 2 nm. The barrier for holes changes by as much the other way. A barrier lies between the Fermi level and a band edge of bulk Si, and is negative where the Fermi level is in that band. Sn was also tried in place of Ti or as an interstitial, with DFT only where the potential put that near the lowest. Sites that replace different atoms are compared at the chemical potentials that the crystals Si and TiSi set.", "dopant_density_in_1e14_per_cm2": 1.69, "segregation_energy_eV": {"from the interior of Si": {"r2SCAN": -0.29, "HSE06": -0.34}, "from the interior of TiSi": {"r2SCAN": -1.46, "HSE06": -1.55}}, "electron_barrier_shift_eV": {"r2SCAN": -0.04, "HSE06": -0.05}, "lowest_site_at_the_interface": {"relaxed_in": "r2SCAN", "place": "the first atomic layer of TiSi", "sort": "in place of Si", "height_over_the_boundary_A": 0.2, "neighbours": "4 Si at 2.62 to 3.08 Å and 4 Ti at 2.78 to 3.17 Å", "replaces_atom": 106}, "partition_energy_eV": {"inside TiSi less inside Si": {"r2SCAN": 1.17, "HSE06": 1.21}}, "barriers_eV": {"r2SCAN": {"clean": {"for electrons": 0.44, "for holes": 0.34}, "doped": {"for electrons": 0.4, "for holes": 0.38}}, "HSE06": {"clean": {"for electrons": 0.6, "for holes": 0.56}, "doped": {"for electrons": 0.55, "for holes": 0.61}}}, "at_a_lower_density_in_r2SCAN": {"dopant_density_in_1e14_per_cm2": 0.84, "segregation_energy_eV": {"from the interior of Si": -0.25, "from the interior of TiSi": -1.5}, "electron_barrier_shift_eV": -0.02, "neighbours_at_the_interface": "3 Si at 2.63 to 2.75 Å and 4 Ti at 2.78 to 3.18 Å"}, "sites": [{"relaxed_in": "r2SCAN", "place": "the interior of Si", "sort": "in place of Si", "height_over_the_boundary_A": -15.6, "neighbours": "4 Si at 2.52 Å", "replaces_atom": 44, "counts_as_the_interface": false, "energy_eV": {"r2SCAN": 0.29, "HSE06": 0.34}}, {"relaxed_in": "r2SCAN", "place": "the seventh atomic layer of Si", "sort": "in place of Si", "height_over_the_boundary_A": -8.8, "neighbours": "4 Si at 2.52 to 2.53 Å", "replaces_atom": 49, "counts_as_the_interface": false, "energy_eV": {"r2SCAN": 0.26}}, {"relaxed_in": "r2SCAN", "place": "the third atomic layer of Si", "sort": "in place of Si", "height_over_the_boundary_A": -3.3, "neighbours": "4 Si at 2.52 to 2.53 Å", "replaces_atom": 80, "counts_as_the_interface": true, "energy_eV": {"r2SCAN": 0.19, "HSE06": 0.24}, "electron_barrier_shift_eV": {"r2SCAN": -0.03, "HSE06": -0.03}}, {"relaxed_in": "r2SCAN", "place": "the second atomic layer of Si", "sort": "in place of Si", "height_over_the_boundary_A": -2.0, "neighbours": "4 Si at 2.52 to 2.60 Å", "replaces_atom": 81, "counts_as_the_interface": true, "energy_eV": {"r2SCAN": 0.12, "HSE06": 0.21}, "electron_barrier_shift_eV": {"r2SCAN": -0.08, "HSE06": -0.07}}, {"relaxed_in": "r2SCAN", "place": "the first atomic layer of Si", "sort": "in place of Si", "height_over_the_boundary_A": -1.0, "neighbours": "3 Si at 2.59 to 2.68 Å and 2 Ti at 2.85 Å", "replaces_atom": 82, "counts_as_the_interface": true, "energy_eV": {"r2SCAN": 0.17}, "electron_barrier_shift_eV": {"r2SCAN": -0.05}}, {"relaxed_in": "r2SCAN", "place": "the first atomic layer of Si", "sort": "in place of Si", "height_over_the_boundary_A": -0.8, "neighbours": "6 Si at 2.56 to 2.92 Å and 1 Ti at 3.05 Å", "replaces_atom": 88, "counts_as_the_interface": true, "energy_eV": {"r2SCAN": 0.15}, "electron_barrier_shift_eV": {"r2SCAN": -0.07}}, {"relaxed_in": "r2SCAN", "place": "the first atomic layer of TiSi", "sort": "in place of Si", "height_over_the_boundary_A": 0.2, "neighbours": "4 Si at 2.62 to 3.08 Å and 4 Ti at 2.78 to 3.17 Å", "replaces_atom": 106, "counts_as_the_interface": true, "energy_eV": {"r2SCAN": 0.0, "HSE06": 0.0}, "electron_barrier_shift_eV": {"r2SCAN": -0.04, "HSE06": -0.05}}, {"relaxed_in": "r2SCAN", "place": "the interior of TiSi", "sort": "in place of Si", "height_over_the_boundary_A": 8.5, "neighbours": "2 Si at 2.62 Å and 7 Ti at 2.65 to 2.91 Å", "replaces_atom": 132, "counts_as_the_interface": false, "energy_eV": {"r2SCAN": 1.46, "HSE06": 1.55}}, {"relaxed_in": "r2SCAN", "place": "the interior of TiSi", "sort": "in place of Si", "height_over_the_boundary_A": 8.8, "neighbours": "7 Ti at 2.58 to 2.81 Å and 2 Si at 2.59 to 2.60 Å", "replaces_atom": 133, "counts_as_the_interface": false, "energy_eV": {"r2SCAN": 1.5}}], "change_in_an_electrons_potential_energy": {"about": "In r²SCAN, with the dopant on that lowest site: the median over the other atoms in slices of 4 Å, against the deep atoms of Si.", "height_over_the_boundary_A": [-30, -27, -22, -18, -14, -10, -6, -2, 2, 6, 10, 13], "eV": [0.0, 0.0, 0.0, 0.0, 0.0, 0.0, 0.0, -0.01, 0.08, 0.04, 0.04, 0.04]}, "structures": {"about": "Cartesian positions in Å, both relaxed in r²SCAN. The doped one has the lowest site at the interface, and began from PET-MAD's relaxed structure. Atoms count from 1.", "cell": [[7.6993, 0.0, 0.0], [0.0, 7.6993, 0.0], [0.0, 0.0, 58.937]], "boundary_z": 38.38, "held_atoms": [1, 2, 9, 10, 17, 18, 25, 26, 33, 34, 35, 36, 37, 38, 39, 40, 143, 144, 146, 147, 148, 149, 154, 155, 157, 158, 159, 160], "clean": ["Si 3.558 3.859 7.873", "Si 3.905 5.785 9.158", "Si 5.826 1.935 10.518", "Si 5.789 3.859 11.877", "Si 0.015 0.010 13.238", "Si 0.017 1.935 14.599", "Si 1.942 5.784 15.960", "Si 1.942 0.009 17.321", "Si 3.558 0.010 7.871", "Si 3.905 1.934 9.159", "Si 5.826 5.784 10.518", "Si 5.789 0.010 11.878", "Si 0.015 3.859 13.238", "Si 0.017 5.784 14.599", "Si 1.942 1.934 15.960", "Si 1.942 3.859 17.322", "Si 7.407 3.860 7.876", "Si 0.057 5.785 9.161", "Si 1.977 1.935 10.519", "Si 1.940 3.860 11.879", "Si 3.865 0.010 13.239", "Si 3.867 1.935 14.600", "Si 5.792 5.784 15.960", "Si 5.792 0.009 17.321", "Si 7.407 0.011 7.877", "Si 0.057 1.935 9.160", "Si 1.977 5.784 10.519", "Si 1.940 0.010 11.879", "Si 3.865 3.859 13.239", "Si 3.867 5.784 14.600", "Si 5.792 1.934 15.960", "Si 5.792 3.859 17.322", "H 2.086 3.859 7.664", "H 4.129 3.859 6.501", "H 2.086 0.010 7.659", "H 4.132 0.010 6.502", "H 0.270 3.860 6.501", "H 5.933 3.861 7.679", "H 5.932 0.012 7.684", "H 0.266 0.010 6.500", "Si 3.867 3.859 18.683", "Si 3.867 5.784 20.044", "Si 5.792 1.933 21.404", "Si 5.792 3.858 22.764", "Si 0.018 0.009 24.129", "Si 0.018 1.936 25.489", "Si 1.943 5.779 26.847", "Si 1.943 0.006 28.202", "Si 3.868 3.860 29.581", "Si 3.867 0.009 18.682", "Si 3.867 1.933 20.043", "Si 5.792 5.784 21.405", "Si 5.792 0.009 22.767", "Si 0.018 3.857 24.124", "Si 0.018 5.780 25.487", "Si 1.943 1.936 26.850", "Si 1.943 3.859 28.217", "Si 3.868 0.005 29.560", "Si 0.018 3.859 18.683", "Si 0.018 5.784 20.044", "Si 1.942 1.933 21.404", "Si 1.942 3.858 22.764", "Si 3.867 0.009 24.129", "Si 3.867 1.936 25.489", "Si 5.792 5.779 26.847", "Si 5.792 0.006 28.202", "Si 0.018 3.860 29.581", "Si 0.018 0.009 18.682", "Si 0.018 1.933 20.043", "Si 1.942 5.784 21.405", "Si 1.942 0.009 22.767", "Si 3.867 3.857 24.124", "Si 3.867 5.780 25.487", "Si 5.792 1.936 26.850", "Si 5.792 3.859 28.217", "Si 0.018 0.005 29.560", "Si 3.868 5.793 30.936", "Si 5.792 1.918 32.286", "Si 5.792 3.852 33.621", "Si 0.018 0.026 35.060", "Si 0.018 1.956 36.416", "Si 1.943 4.908 37.554", "Si 3.868 1.921 30.927", "Si 5.792 5.797 32.298", "Si 5.792 0.013 33.684", "Si 0.018 3.820 34.972", "Si 0.018 5.747 36.340", "Si 1.943 2.476 37.736", "Si 0.018 5.793 30.936", "Si 1.943 1.918 32.286", "Si 1.943 3.851 33.621", "Si 3.868 0.026 35.060", "Si 3.868 1.956 36.416", "Si 5.793 4.908 37.555", "Si 0.018 1.921 30.927", "Si 1.943 5.797 32.299", "Si 1.943 0.013 33.684", "Si 3.868 3.820 34.972", "Si 3.868 5.747 36.341", "Si 5.792 2.475 37.736", "Ti 0.018 6.099 39.031", "Ti 1.943 6.933 41.613", "Ti 1.943 2.291 40.561", "Si 0.018 0.567 40.462", "Si 1.943 4.845 40.227", "Si 1.943 0.226 38.945", "Si 0.018 3.559 39.370", "Ti 0.018 1.436 42.909", "Ti 1.943 5.262 44.535", "Ti 0.018 4.492 41.888", "Si 0.018 3.557 44.438", "Si 1.943 0.146 44.112", "Si 1.943 3.149 42.990", "Si 0.018 6.550 43.343", "Ti 3.868 6.099 39.031", "Ti 5.792 6.933 41.613", "Ti 5.793 2.291 40.560", "Si 3.868 0.567 40.462", "Si 5.793 4.845 40.227", "Si 5.792 0.225 38.945", "Si 3.868 3.559 39.371", "Ti 3.868 1.436 42.909", "Ti 5.793 5.262 44.535", "Ti 3.867 4.492 41.888", "Si 3.868 3.557 44.438", "Si 5.793 0.146 44.111", "Si 5.793 3.149 42.990", "Si 3.868 6.550 43.343", "Ti 1.943 2.208 45.552", "Ti 0.018 4.408 46.861", "Ti 0.018 7.451 45.845", "Si 1.943 6.110 46.969", "Si 0.018 1.820 47.286", "Ti 5.792 2.208 45.552", "Ti 3.868 4.408 46.861", "Ti 3.868 7.451 45.845", "Si 5.793 6.110 46.969", "Si 3.868 1.820 47.286", "Ti 1.943 5.149 49.510", "Ti 1.943 0.538 48.501", "Si 0.018 6.525 48.433", "Si 1.943 3.115 48.041", "Ti 0.018 7.388 50.852", "Ti 1.943 3.520 52.437", "Ti 0.018 2.761 49.760", "Si 0.018 1.816 52.369", "Si 1.943 6.098 52.033", "Si 1.943 1.393 50.919", "Si 0.018 4.810 51.255", "Ti 5.793 5.149 49.510", "Ti 5.793 0.538 48.501", "Si 3.868 6.525 48.433", "Si 5.793 3.115 48.040", "Ti 3.868 7.388 50.852", "Ti 5.793 3.520 52.437", "Ti 3.868 2.761 49.760", "Si 3.868 1.816 52.369", "Si 5.793 6.098 52.033", "Si 5.793 1.393 50.919", "Si 3.868 4.810 51.255"], "doped": ["Si 3.558 3.859 7.781", "Si 3.905 5.785 9.067", "Si 5.826 1.938 10.428", "Si 5.789 3.864 11.789", "Si 0.015 0.017 13.151", "Si 0.017 1.943 14.513", "Si 1.942 5.795 15.875", "Si 1.942 0.022 17.237", "Si 3.558 0.010 7.780", "Si 3.905 1.934 9.067", "Si 5.826 5.788 10.428", "Si 5.789 0.014 11.789", "Si 0.015 3.867 13.150", "Si 0.017 5.792 14.513", "Si 1.942 1.946 15.875", "Si 1.942 3.872 17.238", "Si 7.407 3.860 7.784", "Si 0.057 5.785 9.069", "Si 1.977 1.938 10.429", "Si 1.940 3.864 11.790", "Si 3.865 0.017 13.151", "Si 3.867 1.943 14.513", "Si 5.792 5.795 15.875", "Si 5.792 0.022 17.237", "Si 7.407 0.011 7.785", "Si 0.057 1.935 9.069", "Si 1.977 5.788 10.429", "Si 1.940 0.014 11.790", "Si 3.865 3.867 13.151", "Si 3.867 5.792 14.513", "Si 5.792 1.946 15.875", "Si 5.792 3.872 17.238", "H 2.086 3.859 7.573", "H 4.129 3.859 6.410", "H 2.086 0.010 7.568", "H 4.132 0.010 6.410", "H 0.270 3.860 6.409", "H 5.933 3.861 7.588", "H 5.932 0.012 7.593", "H 0.266 0.010 6.409", "Si 3.867 3.875 18.600", "Si 3.867 5.801 19.962", "Si 5.792 1.953 21.324", "Si 5.792 3.879 22.684", "Si 0.017 0.033 24.052", "Si 0.017 1.961 25.412", "Si 1.942 5.807 26.772", "Si 1.943 0.038 28.125", "Si 3.866 3.890 29.511", "Si 3.867 0.025 18.599", "Si 3.867 1.950 19.962", "Si 5.792 5.804 21.324", "Si 5.792 0.030 22.689", "Si 0.017 3.882 24.046", "Si 0.017 5.805 25.411", "Si 1.943 1.966 26.773", "Si 1.943 3.888 28.144", "Si 3.865 0.040 29.486", "Si 0.018 3.874 18.600", "Si 0.018 5.801 19.962", "Si 1.942 1.952 21.325", "Si 1.942 3.879 22.685", "Si 3.868 0.033 24.052", "Si 3.868 1.961 25.412", "Si 5.792 5.806 26.775", "Si 5.792 0.036 28.130", "Si 0.019 3.890 29.510", "Si 0.018 0.025 18.599", "Si 0.018 1.950 19.962", "Si 1.942 5.804 21.325", "Si 1.942 0.030 22.689", "Si 3.868 3.882 24.046", "Si 3.868 5.805 25.411", "Si 5.792 1.964 26.776", "Si 5.792 3.887 28.146", "Si 0.021 0.039 29.486", "Si 3.864 5.828 30.862", "Si 5.792 1.954 32.216", "Si 5.792 3.901 33.534", "Si 0.016 0.058 35.001", "Si 0.004 2.010 36.333", "Si 1.943 5.027 37.508", "Si 3.865 1.953 30.859", "Si 5.792 5.844 32.218", "Si 5.792 0.052 33.619", "Si 0.003 3.873 34.897", "Si -0.006 5.780 36.297", "Si 1.943 2.646 37.603", "Si 0.021 5.828 30.862", "Si 1.943 1.949 32.227", "Si 1.943 3.887 33.561", "Si 3.869 0.058 35.002", "Si 3.882 2.010 36.333", "Si 5.793 4.882 37.537", "Si 0.021 1.953 30.859", "Si 1.943 5.828 32.231", "Si 1.943 0.040 33.624", "Si 3.883 3.873 34.897", "Si 3.891 5.780 36.297", "Si 5.793 2.458 37.700", "Ti -0.086 6.063 39.018", "Ti 1.943 6.928 41.591", "Ti 1.943 2.306 40.547", "Si -0.004 0.552 40.482", "Si 1.943 4.859 40.173", "Sn 1.944 0.218 38.577", "Si 0.003 3.550 39.348", "Ti 0.003 1.432 42.911", "Ti 1.943 5.253 44.531", "Ti 0.060 4.481 41.883", "Si 0.017 3.551 44.436", "Si 1.943 0.142 44.099", "Si 1.943 3.123 42.994", "Si 0.023 6.542 43.339", "Ti 3.973 6.063 39.018", "Ti 5.792 6.908 41.618", "Ti 5.793 2.273 40.558", "Si 3.890 0.553 40.483", "Si 5.793 4.801 40.271", "Si 5.792 0.230 38.953", "Si 3.883 3.550 39.348", "Ti 3.883 1.432 42.911", "Ti 5.793 5.257 44.536", "Ti 3.826 4.481 41.883", "Si 3.869 3.551 44.436", "Si 5.793 0.135 44.112", "Si 5.793 3.161 42.977", "Si 3.862 6.541 43.339", "Ti 1.943 2.201 45.553", "Ti 0.017 4.405 46.858", "Ti 0.023 7.447 45.841", "Si 1.943 6.105 46.968", "Si 0.018 1.816 47.285", "Ti 5.793 2.202 45.546", "Ti 3.869 4.405 46.858", "Ti 3.864 7.447 45.841", "Si 5.793 6.109 46.967", "Si 3.868 1.816 47.285", "Ti 1.943 5.147 49.510", "Ti 1.943 0.535 48.501", "Si 0.018 6.522 48.432", "Si 1.943 3.113 48.039", "Ti 0.018 7.388 50.852", "Ti 1.943 3.520 52.437", "Ti 0.018 2.760 49.759", "Si 0.018 1.816 52.369", "Si 1.943 6.098 52.034", "Si 1.943 1.393 50.920", "Si 0.018 4.810 51.255", "Ti 5.793 5.147 49.509", "Ti 5.793 0.535 48.501", "Si 3.868 6.522 48.432", "Si 5.793 3.113 48.038", "Ti 3.868 7.388 50.852", "Ti 5.793 3.520 52.437", "Ti 3.868 2.760 49.759", "Si 3.868 1.816 52.369", "Si 5.793 6.098 52.034", "Si 5.793 1.393 50.920", "Si 3.868 4.810 51.255"]}, "run_times": ["r²SCAN relaxation in our DFT code, 18 runs (160 to 320 atoms): 193 to 515 s each on 16 vCPUs (AMD EPYC).", "search of the dopant's sites with the learned potential PET-MAD (160 atoms): 544 s on 16 vCPUs (AMD EPYC).", "r²SCAN single point in our DFT code, 31 runs (2 to 320 atoms): 3 to 612 s each on 16 vCPUs (AMD EPYC).", "HSE06 single point in our DFT code, 12 runs (160 atoms): 276 to 510 s each on 32 vCPUs (AMD EPYC).", "r²SCAN band edges of a bulk crystal in our DFT code, 2 runs (2 atoms): 5 s each on 16 vCPUs (AMD EPYC).", "HSE06 band edges of a bulk crystal in our DFT code (2 atoms): 7 s on 16 vCPUs (AMD EPYC)."]}